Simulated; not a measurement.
{"formula": "KNa2H3", "space_group": "P-3m1", "property": "relaxed structure and formation energy", "method": {"name": "r²SCAN", "program": "dft", "known_error": "On compounds other than oxides and halides in our tests, it missed measured formation enthalpies by 0.06 eV per atom and volumes by 1.6% on average. Its competing phases and elements may have used any of our builds. Put on one zero, their energies agreed within 0.13 meV per atom in nine of ten, but about one magnetic run in fifty ended in another state."}, "notes": ["A learned potential took the relaxation's first steps, and DFT finished it. No distortion of lower symmetry was looked for, except any that an order of spins or orbitals brings, so the crystal may be unstable against one.", "The hull is built from a list of measured and predicted phases of these elements, in the same method. Most of those were relaxed by a learned potential and then loosely by DFT, which in a few left the potential's cell as it was.", "The formation energy leaves out zero-point energy, which matters with so much hydrogen.", "A label such as H1 counts that element's sites, in the structure's order.", "The formation energy is relative to bcc K, bcc Na and H₂ molecules.", "Our list of phases has no other structure of this formula, so none was compared.", "The gap in r²SCAN is typically 20 to 30% too narrow, by our tests."], "structure": {"cell": {"a": 3.578, "c": 8.91}, "sites": [["K", "1a", 0, 0, 0], ["Na", "2d", "1/3", "2/3", 0.3474], ["H", "1b", 0, 0, 0.5], ["H", "2d", "1/3", "2/3", 0.805]], "relaxed_in": "r²SCAN", "before_relaxation": {"source": "a calculated one from the Open Quantum Materials Database", "space_group": "P-3m1", "cell": {"a": 3.462, "c": 8.633}, "sites": [["K", "1a", 0, 0, 0], ["Na", "2d", "1/3", "2/3", 0.3485], ["H", "1b", 0, 0, 0.5], ["H", "2d", "1/3", "2/3", 0.8024]]}}, "values": {"formation_energy_eV_per_atom": -0.258, "energy_above_hull_meV_per_atom": 31, "cohesive_energy_eV_per_atom": 1.93, "band_gap_eV": 3.98, "gap_is_direct": false, "least_direct_gap_eV": 4.01, "density_g_per_cm3": 1.48, "volume_Å3_per_atom": 16.46, "magnetic_order": "none", "dimensions_of_bonding": 3, "is_polar": false, "nearest_neighbours_Å": {"Na–H": 2.47, "K–H": 2.7}, "neighbours": {"K": "6 H at 2.70 Å [KH₆ octahedron, angles 83 to 97°]", "Na": "6 H at 2.47 Å [NaH₆ octahedron]", "H1": "6 Na at 2.47 Å", "H2": "3 Na at 2.47 Å and 3 K at 2.70 Å"}, "shortest_distances_of_other_pairs_Å": {"Na–Na": 3.41, "K–K": 3.58, "K–Na": 3.72}, "lowest_mixture_of_other_formulas": [{"formula": "NaH", "space_group": "Fm-3m", "share_of_atoms": 0.667, "formation_energy_eV_per_atom": -0.288, "structure_is_from": "the Materials Project"}, {"formula": "KH", "space_group": "Fm-3m", "share_of_atoms": 0.333, "formation_energy_eV_per_atom": -0.292, "structure_is_from": "the Materials Project"}], "energy_above_that_mixture_meV_per_atom": 31}, "notes_on_the_results": {"notes": ["Through its 6 H, Na shares edges with 9 Na, and corners with 3 Na (Na–H–Na 180°). That count leaves out K.", "The relaxed crystal is itself among the listed phases, one from OQMD.", "No moments survive from a start with parallel spins.", "The band gap is indirect, from a point near k = (0.18, 0.33, 0.23) to A. The least direct gap lies at L. Here k is in the reciprocal axes of the conventional cell."]}, "run_times": {"relaxation_and_ground_state": ["The learned potential PET-MAD, first guess at the structure, which DFT may not use (6 atoms): 13 s on 4 vCPUs (AMD EPYC).", "r²SCAN single point (6 atoms, 144 k-points, spin-polarised): 7 s on 4 vCPUs (Intel Xeon).", "r²SCAN relaxation, 2 runs (6 atoms): 8 s (144 k-points, 6 steps) and 9 s (540 k-points, 2 steps) on 4 vCPUs (Intel Xeon).", "r²SCAN single point with band energies, 3 runs (6 atoms, 144 k-points): from 4 s (bands at 15 k-points) to 8 s (bands at 71 k-points) on 4 vCPUs (Intel Xeon), summing to 18 s.", "Together these used 3.7 vCPU-minutes."]}}